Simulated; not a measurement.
{"formula": "BaAg2SnSb2", "space_group": "P-3m1", "property": "band gap", "method": {"name": "HSE06, without phonons or spin–orbit coupling, but for the values that name the coupling", "program": "dft", "known_error": "In our tests HSE06 closed several narrow gaps, of up to 0.3 eV, and an optical one of 0.75 eV. A zero can also be false where the real crystal has a lower symmetry."}, "values": {"band_gap_eV": 0.0, "band_gap_with_spin_orbit_eV": 0.0}, "structure": {"cell": {"a": 4.854, "c": 8.106}, "sites": [["Ba", "1a", 0, 0, 0], ["Ag", "2d", "1/3", "2/3", 0.3188], ["Sn", "1b", 0, 0, 0.5], ["Sb", "2d", "1/3", "2/3", 0.7364]], "relaxed_in": "r²SCAN+rVV10", "starting_structure": "a calculated one from the Open Quantum Materials Database"}, "ground_state": {"method": "r²SCAN+rVV10", "program": "dft", "energy_above_hull_meV_per_atom": 95, "band_gap_eV": 0.0, "band_gap_with_spin_orbit_eV": 0.0, "magnetic_order": "none"}, "notes_on_the_results": {"notes": ["The valence and conduction bands overlap, by at least 0.28 eV.", "When HSE06 is made self-consistent with spin–orbit coupling, any gap is still under 0.05 eV.", "The remaining notes are on the crystal's structure and ground state.", "The crystal's relaxation began in space group P3m1 with 6 atoms in the primitive cell, and ended within 0.03 Å of the higher symmetry of space group P-3m1."]}, "run_times": {"this_property": ["HSE06 single point with band energies (6 atoms, 144 k-points, bands at 3 k-points): 46 s on 16 vCPUs (AMD EPYC).", "HSE06+SOC single point with band energies (6 atoms, 144 k-points, bands at 1 k-point): 2.5 min on 32 vCPUs (AMD EPYC).", "Together these used 94 vCPU-minutes."]}}